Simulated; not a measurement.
{"formula": "CsIn2I3", "space_group": "C2/c", "property": "Bader charges", "method": {"name": "r²SCAN+rVV10, with Bader's analysis of the density", "program": "our DFT code", "known_error": "In our tests on over 100 crystals, our DFT code's and VASP's mean charges of an element differed by 0.01 e in the median, and by about 0.3 e at most, in perchlorates, where our DFT code's match a calculation with all the electrons."}, "notes": ["A Bader charge is not an oxidation state: in a salt it's usually smaller, and in an alloy it also counts how the atoms share the space.", "Our own script averages the atoms' charges, and gives any maximum of the density on a bond between two like atoms of a non-metal or metalloid to those atoms.", "The values leave out spin–orbit coupling.", "The remaining notes are on the crystal's structure and ground state.", "The gap of a halide in r²SCAN+rVV10 is typically 25 to 35% too narrow, by our tests."], "structure": {"cell": {"a": 16.048, "b": 7.247, "c": 9.964, "beta": 107.77}, "sites": [["Cs", "4e", 0, 0.0236, 0.25], ["In", "8f", 0.1637, 0.5103, 0.5809], ["I", "4e", 0, 0.5233, 0.25], ["I", "8f", 0.1842, 0.0407, 0.5942]], "relaxed_in": "r²SCAN+rVV10", "starting_structure": "a calculated one from the Alexandria database"}, "values": {"mean_charges_e": {"Cs": 0.8, "In": 0.63, "I": -0.69}, "mean_basin_volumes_Å3": {"Cs": 40.1, "In": 34.8, "I": 54.7}}, "ground_state": {"method": "r²SCAN+rVV10", "program": "our DFT code", "energy_above_hull_meV_per_atom": 78, "magnetic_order": "none"}, "run_times": {"this_property": ["Our DFT code, r²SCAN+rVV10 single point with Bader charges (12 atoms, 72 k-points): 16 s on 16 vCPUs (Intel Xeon)."]}}